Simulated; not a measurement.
{"formula": "BaAuSn2Ge", "space_group": "I4mm", "property": "orbital make-up of the electronic states", "method": {"name": "r²SCAN, with Löwdin's projections of the states", "program": "our DFT code", "known_error": "In our tests on 61 crystals, our DFT code and VASP agreed within 0.05 eV on a centre and 1 point on a share nine times in ten, but another choice of orbitals often changes a share by 10 to 60% of itself, and typically moves a centre by 0.1 eV, or by 0.3 for an early metal's d and 0.7 for a metal's p."}, "notes": ["Our DFT code projects the states on free atoms' orbitals, made orthogonal by Löwdin's method, and our own script averages over energy, so counts and shares are approximate.", "A shell's centre is the mean energy of the middle 80% of its filled states, over all its element's atoms, and its marks are the means around their 10% and 90% points. Its count includes its share of the bonds, so a formally empty shell has one too.", "Energies are from the Fermi level, and states are counted down to −12 eV, or −17 for Ba 5p, Sn 5s, Sn 5p, Ge 4s and Ge 4p. A shell may have gaps between its marks, so its centre is a mean and needn't be a level. Weight in a distant band can pull a mark far out, and the centre too.", "Densities of states are of both spins, and are converged to about 5%, except beside narrow peaks and in dips. Those at the Fermi level are averaged over about 0.1 eV, so beside a steep edge they take in its tail.", "The rest of the states lies in shells that aren't named, such as most elements' outer s, or in no orbital, as between the atoms. Most metals' empty p shells aren't projected on, so their neighbours' counts and shares take in part of that weight.", "The empty d shell of Ba is projected on for the shares, and not for the counts.", "The d shell of Ba is wide enough to take in part of the neighbours' states, so its weight at the Fermi level can be too high.", "These states are calculated without spin–orbit coupling, which would split Au 5d, Ba 5p and Sn 5p."], "values": {"filled_shells": {"Ba 5p": {"electrons_per_atom": 6.0, "centre_eV": -14.19, "lower_mark_eV": -14.3, "upper_mark_eV": -13.6}, "Au 5d": {"electrons_per_atom": 9.6, "centre_eV": -5.27, "lower_mark_eV": -6.3, "upper_mark_eV": -4.0}, "Sn 5s": {"electrons_per_atom": 1.6, "centre_eV": -7.17, "lower_mark_eV": -10.4, "upper_mark_eV": -2.1}, "Sn 5p": {"electrons_per_atom": 2.8, "centre_eV": -3.23, "lower_mark_eV": -8.3, "upper_mark_eV": -0.7}, "Ge 4s": {"electrons_per_atom": 1.6, "centre_eV": -8.63, "lower_mark_eV": -10.7, "upper_mark_eV": -3.6}, "Ge 4p": {"electrons_per_atom": 3.0, "centre_eV": -3.24, "lower_mark_eV": -7.6, "upper_mark_eV": -0.8}}, "states_at_the_fermi_level_per_eV_per_atom": 0.2, "mean_states_per_eV_per_atom_in_ranges_from_the_fermi_level": {"−1.5 to 0 eV": 0.38, "−0.3 to 0 eV": 0.27, "0 to 0.3 eV": 0.18, "0 to 1.5 eV": 0.42}, "shares_at_the_fermi_level_percent": {"Sn 5p": 42, "Ge 4p": 22, "Ba 5d": 13, "Sn 5s": 8, "Au 5d": 4, "Ge 4s": 2, "the rest": 9}, "states_at_the_fermi_level_per_eV_per_atom_of_its_element": {"Ba 5d": 0.13, "Au 5d": 0.045, "Sn 5s": 0.041, "Sn 5p": 0.21, "Ge 4s": 0.021, "Ge 4p": 0.22}}, "structure": {"cell": {"a": 4.928, "c": 10.888}, "sites": [["Ba", "2a", 0, 0, 0], ["Au", "2a", 0, 0, 0.3671], ["Sn", "4b", 0, 0.5, 0.2439], ["Ge", "2a", 0, 0, 0.6036]], "relaxed_in": "r²SCAN", "starting_structure": "a calculated one from the Open Quantum Materials Database"}, "ground_state": {"method": "r²SCAN", "program": "our DFT code", "energy_above_hull_meV_per_atom": 22, "magnetic_order": "none"}, "notes_on_the_results": {"notes": ["Within 1.5 eV of the Fermi level the density of states, per eV and atom and averaged over about 0.1 eV, is highest (0.63) at +1.10 eV. Within 1.5 eV of the Fermi level it is lowest (0.18) at +0.20 eV."]}, "run_times": {"this_property": ["Our DFT code, r²SCAN single point with density of states, 2 runs (5 atoms, 8×8×8 k-mesh, 15×15×15 k-mesh for the density of states): 66 to 73 s each on 4 vCPUs (AMD EPYC).", "Of these, the runs added for the analysis of the shells (methods run: r²SCAN) used 4.9 vCPU-minutes.", "Of these, the runs added for the analysis of the Fermi level (methods run: r²SCAN) used 4.4 vCPU-minutes.", "A calculation may also rest on runs that weren't added for it."]}}